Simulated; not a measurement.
{"formula": "BaReH9", "space_group": "P6_3/mmc", "property": "dielectric response", "method": {"name": "r²SCAN perturbation theory, at 0 K", "program": "dft", "known_error": "In our tests against measurements, in r²SCAN, electronic permittivities under 5, in transition metals' compounds, were typically 10% off (4 crystals), and static ones under 20 were 4% off (85, mostly measured at room temperature)."}, "notes": ["The indices and the reflectance, at normal incidence, hold well below the gap and above the vibrations, and the polarisability is by Clausius and Mossotti's relation. A single permittivity is a mean over directions, and the single index and the reflectance follow from the mean electronic permittivity. The principal indices are listed lowest first, and the birefringence is their spread.", "Tensors have x along a and y in the plane of a and b, and a Born tensor is that of the atom at its site's listed position, with a row for each direction of the field. An element's sites are numbered in the structure's order.", "The listed frequencies are harmonic, at Γ and transverse, with each degenerate set given once. Stability away from Γ wasn't calculated.", "The values leave out spin–orbit coupling.", "The remaining notes are on the crystal's structure and ground state.", "The gap in r²SCAN is typically 20 to 30% too narrow, by our tests.", "With spin–orbit coupling a gap in r²SCAN is usually too narrow, so it needn't be nearer the real one than the gap without."], "values": {"static_permittivity": 10.5, "electronic_permittivity": 3.57, "ionic_permittivity": 6.93, "refractive_index": 1.89, "principal_refractive_indices": [1.866, 1.866, 1.931], "birefringence": 0.065, "reflectance_below_the_gap": 0.095, "electronic_polarisability_Å3_per_formula_unit": 12.5, "static_permittivity_tensor": [[10.3, 0, 0], [0, 10.3, 0], [0, 0, 10.9]], "electronic_permittivity_tensor": [[3.48, 0, 0], [0, 3.48, 0], [0, 0, 3.73]], "born_charges_e": [{"site": "Ba", "mean": 2.75, "tensor": [[2.62, 0, 0], [0, 2.62, 0], [0, 0, 3.02]]}, {"site": "Re", "mean": -1.45, "tensor": [[-1.48, 0, 0], [0, -1.48, 0], [0, 0, -1.39]]}, {"site": "H1", "mean": -0.1, "tensor": [[0.22, 0, 0], [0, -0.64, 0], [0, 0, 0.11]]}, {"site": "H2", "mean": -0.17, "tensor": [[0.07, 0, 0], [0, -0.25, 0.46], [0, 0.49, -0.33]]}], "infrared_active_frequencies_cm-1": [80, 95, 356, 721, 803, 968, 1035, 1866, 1881, 2084], "permittivity_that_each_adds": [4.27, 2.25, 0.0, 0.17, 0.07, 0.0, 0.0, 0.07, 0.07, 0.02], "other_optical_frequencies_cm-1": [60, 61, 105, 128, 215, 223, 306, 312, 355, 736, 834, 864, 868, 869, 873, 955, 958, 962, 962, 970, 1037, 1107, 1107, 1910, 1921, 1930, 1953, 2003, 2006, 2087, 2127, 2130], "highest_polar_longitudinal_frequency_cm-1": 2095}, "structure": {"cell": {"a": 5.202, "c": 9.664}, "sites": [["Ba", "2a", 0, 0, 0], ["Re", "2c", "1/3", "2/3", 0.25], ["H", "6h", 0.1493, 0.2986, 0.25], ["H", "12k", 0.4672, 0.9344, 0.1262]], "relaxed_in": "r²SCAN", "starting_structure": "a calculated one from the Materials Project"}, "measured": ["The measured highest Raman-active phonon that isn't an LO mode is 1991 cm⁻¹, at room temperature, by Raman spectroscopy, on a powder (Wanene, thesis, 2011).", "A measured frequency includes anharmonicity, which a harmonic one leaves out, and a mode that the measurement doesn't see can lie higher."], "ground_state": {"method": "r²SCAN", "program": "dft", "energy_above_hull_meV_per_atom": 0, "magnetic_order": "none"}, "notes_on_the_results": {"notes": ["Of the 6.93 that the ions add to the mean permittivity, 4.27 comes from the vibration at 80 cm⁻¹ (kinetic energy 59% Ba and 40% Re) and 2.25 from that at 95 cm⁻¹ (58% Ba and 40% Re). The polar vibrations' mean frequency, weighted by what each adds and taken over inverse squares, is 87 cm⁻¹.", "The lowest optical vibration's kinetic energy is 96% Re, and the highest one's 100% H.", "The structure's symmetry forbids piezoelectricity."]}, "run_times": {"this_property": ["r²SCAN DFPT Γ-point phonons, permittivity and Born charges with their ground state (22 atoms, 75 k-points, further k-points of its own for the field's response): 23 s on 16 vCPUs (Intel Xeon)."]}}